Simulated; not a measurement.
{"material": "amorphous Al₅₅Si₄₅ oxynitride with 42% N", "nominal_atomic_percent": {"Al": 22.67, "N": 24.68, "O": 34.09, "Si": 18.55}, "how_its_cells_were_made": "The learned potential PET-MAD-S 1.6 cooled 6 melts of about 99 atoms (starting temperature 3600 to 4300 K) at 78 to 94 K/ps, with its pressure corrected to DFT's, to 45% of their starting temperature, and then to 300 K in a few ps. VASP, in r²SCAN+rVV10 without spin, then relaxed each glass's atoms and volume at 0 K. Springs kept the hot anions from pairing. So fast a quench leaves more disorder than a real glass has, and the composition may really crystallise or unmix.", "cell": "Number 3 of 6. One cell's values scatter about the glass's.", "atoms_in_the_cell": {"Al": 22, "N": 24, "O": 33, "Si": 18}, "structure": {"method": "A learned potential's quench, last relaxed in r²SCAN+rVV10 by our DFT code.", "cubic_cell_side_angstrom": 10.292, "positions_angstrom": {"Al": [[2.49, 2.38, 8.22], [7.42, 10.04, 3.73], [8.77, 4.27, 5.33], [3.79, 0.95, 6.38], [6.76, 9.17, 9.74], [4.54, 8.49, 0.53], [4.81, 0.74, 3.76], [6.67, 1.97, 5.97], [9.35, 1.28, 5.31], [6.09, 1.17, 0.95], [2.23, 8.06, 3.08], [7.94, 6.69, 3.76], [7.85, 7.66, 1.41], [4.01, 10.22, 8.9], [1.26, 9.26, 0.22], [3.52, 7.86, 6.35], [6.01, 5.38, 2.3], [4.71, 3.55, 4.46], [7.47, 2.79, 3.0], [9.92, 3.26, 8.41], [7.98, 3.22, 0.0], [9.34, 0.47, 10.05]], "N": [[5.83, 6.64, 3.76], [1.15, 9.52, 3.45], [7.11, 9.32, 7.93], [9.76, 0.04, 6.63], [0.34, 9.86, 9.12], [4.19, 1.65, 8.32], [8.61, 3.37, 1.73], [7.6, 5.74, 5.5], [5.06, 1.89, 5.18], [7.75, 5.94, 2.02], [4.36, 4.31, 8.62], [5.68, 9.46, 3.74], [0.03, 6.34, 6.12], [0.51, 6.46, 8.95], [9.9, 3.28, 6.5], [7.54, 0.46, 5.52], [6.24, 2.69, 10.19], [2.65, 3.29, 6.64], [9.43, 5.26, 3.8], [5.4, 7.35, 6.42], [4.21, 9.51, 7.15], [2.76, 6.24, 7.04], [8.53, 8.48, 2.96], [4.81, 4.79, 5.77]], "O": [[3.45, 8.0, 4.54], [1.52, 8.43, 7.09], [1.2, 3.09, 9.05], [2.99, 9.32, 10.11], [8.33, 8.23, 5.78], [2.02, 0.77, 7.29], [10.21, 10.07, 1.25], [3.3, 3.27, 0.62], [8.66, 7.43, 10.2], [3.46, 3.55, 3.27], [6.85, 1.19, 2.63], [8.82, 4.6, 9.31], [7.72, 0.09, 0.31], [0.12, 5.41, 1.14], [7.99, 2.8, 4.75], [6.28, 8.2, 0.98], [1.93, 1.64, 2.39], [9.19, 0.59, 3.59], [5.21, 8.1, 9.1], [6.57, 2.81, 7.48], [4.46, 1.4, 2.09], [1.32, 7.72, 1.09], [2.67, 5.74, 0.05], [5.25, 10.21, 10.26], [3.86, 8.08, 2.18], [0.87, 1.79, 4.83], [1.4, 6.68, 3.55], [1.4, 4.39, 4.7], [3.14, 0.54, 4.57], [6.09, 3.88, 3.27], [8.26, 6.65, 7.89], [9.02, 2.08, 9.38], [5.01, 5.35, 0.92]], "Si": [[8.18, 9.66, 6.64], [1.2, 3.22, 5.77], [5.85, 6.08, 5.48], [8.66, 6.78, 6.37], [3.63, 4.74, 7.03], [0.6, 5.77, 4.53], [4.85, 8.06, 3.61], [9.16, 4.91, 2.1], [0.82, 9.93, 7.53], [3.89, 4.68, 10.26], [3.26, 2.54, 2.06], [1.21, 6.78, 7.39], [9.86, 9.61, 2.8], [5.43, 2.83, 8.68], [1.19, 6.3, 0.28], [1.74, 0.78, 3.78], [9.1, 6.25, 9.19], [5.62, 8.55, 7.53]]}}, "density": {"method": "The volume that VASP's r²SCAN+rVV10 gave after the learned potential's quench.", "known_error": "It was 4% from the measured density (root mean square) in 45 oxide glasses and dense films.", "g_per_cm3": 2.99}, "thermal_conductivity": {"method": "Calculated by the harmonic theory of Allen and Feldman, in r²SCAN+rVV10 without spin, by our plane-wave PAW DFT code. That relaxed the cell's atoms again at its volume, to 0.003 eV/Å, and found its force constants by perturbation theory, at 500 eV and Γ. They were interpolated to 4×4×4 wavevectors, with the long-ranged forces of the Born charges. A mode's diffusivity sums its couplings to the others by the heat flux, and we gave that sum's delta function a Gaussian's standard deviation of 1.7 meV, which is four spacings of the lower half of the modes. The modes have Bose–Einstein statistics, and the structure is frozen at every temperature. Anharmonicity, the long free paths of sound waves, any electrons' heat and a film's interfaces are left out.", "known_error": "It usually reads low, and it failed its check on films. For about 55 bulk oxide glasses at room temperature, it gave a median 0.8 of the measured value, and 0.65 to 1.1 for eight in ten. About a quarter of those were measured as diffusivities, which we multiplied by our own heat capacities. For 19 oxide and nitride films the median was 0.8 too, but that range was 0.5 to 1.6, and it predicted the changes between one laboratory's films no better than assuming none. In–Zn and In–Ga–Zn oxides read 0.45 to 0.75, and no oxide of Hf or Zr could be checked. Other temperatures are nearly unchecked, and the cold values can be much lower still, as Si₃N₄'s was at 100 K.", "cautions": ["Some of these results are doubtful; see the notes after them."], "at_300_k_w_per_m_k": 1.36, "along_x_y_and_z_at_300_k_w_per_m_k": [1.53, 1.24, 1.31], "by_temperature_w_per_m_k": {"100 K": 0.528, "150 K": 0.835, "200 K": 1.07, "250 K": 1.23, "300 K": 1.36, "400 K": 1.52, "500 K": 1.62, "600 K": 1.68}, "notes_on_the_results": {"cautions": ["In this cell, halving or doubling the Gaussian changes the value at 100 K by 11%."]}}, "dielectric_response": {"method": "Perturbation theory in r²SCAN+rVV10 by our DFT code, on a shifted 2×2×2 mesh, with the ions' part from the harmonic modes at Γ. One soft mode can dominate that part in a cell.", "known_error": "These weren't themselves checked against measurements. In 356 oxide cells both constants were a median 2% above those of a method in VASP, whose static constant erred by about 25% against measured oxides. That one was 1.6 to 1.8 times too high for five of nine films with much La or Zr, and only 0.4 to 0.6 of the four highest measured constants, those of Nb₂O₅, SrTa₂O₆, LaLuO₃ and a bismuth borate.", "electronic_dielectric_constant": 3.24, "static_dielectric_constant": 8.33, "mean_born_charges_e": {"Al": 2.76, "N": -2.28, "O": -1.94, "Si": 3.23}}, "run_times": ["r²SCAN+rVV10 relaxation, perturbation theory with a field and Allen–Feldman sums in our DFT code (97 atoms): 418 s on 16 vCPUs (AMD EPYC)."]}